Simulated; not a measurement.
{"formula": "ScIn2F5", "space_group": "C2/c", "property": "relaxed structure and formation energy", "method": {"name": "r²SCAN", "program": "dft", "known_error": "On oxides and halides in our tests, it missed measured formation enthalpies by 0.07 eV per atom and volumes by 1% on average. Its competing phases and elements may have used any of our builds. Put on one zero, their energies agreed within 0.13 meV per atom in nine of ten, but about one magnetic run in fifty ended in another state."}, "notes": ["The hull is built from a list of measured and predicted phases of these elements, in the same method. Most of those were relaxed by a learned potential and then loosely by DFT, which in a few left the potential's cell as it was.", "In our tests the cohesive energies of 22 transition metals missed by 0.4 eV per atom on average, and a compound carries its elements' errors in proportion.", "A label such as F1 counts that element's sites, in the structure's order.", "The formation energy is relative to hcp Sc (ferromagnetic in r²SCAN, unlike the real metal; the moments lower that metal by about 40 meV per Sc atom), tetragonal In and F₂ molecules.", "Our list of phases has no other structure of this formula, so none was compared.", "The gap of a halide in r²SCAN is typically 25 to 35% too narrow, by our tests."], "caution": "Some of these results are doubtful; see the notes after them.", "values": {"formation_energy_eV_per_atom": -3.01, "energy_above_hull_meV_per_atom": 55, "cohesive_energy_eV_per_atom": 4.66, "band_gap_eV": 2.3, "gap_is_direct": false, "least_direct_gap_eV": 2.71, "density_g_per_cm3": 4.21, "volume_Å3_per_atom": 18.24, "magnetic_order": "none", "dimensions_of_bonding": 3, "is_polar": false, "nearest_neighbours_Å": {"Sc–F": 2.0, "In–F": 2.31}, "neighbours": {"Sc": "6 F (2 at 2.00, 2 at 2.02 and 2 at 2.07 Å) [ScF₆ octahedron]", "In": "3 F (1 at 2.31, 1 at 2.45 and 1 at 2.56 Å) [distorted InF₃ trigonal pyramid]", "F1": "2 Sc at 2.07 Å (176° apart)", "F2": "1 Sc at 2.00 Å and 1 In at 2.31 Å (Sc–F–In 136°)", "F3": "1 Sc at 2.02 Å and 2 In at 2.45 and 2.56 Å"}, "shortest_distances_of_other_pairs_Å": {"In–In": 3.57, "Sc–In": 3.87}, "lowest_mixture_of_other_formulas": [{"formula": "ScF3", "space_group": "Pm-3m", "share_of_atoms": 0.5, "formation_energy_eV_per_atom": -4.256, "structure_is_from": "the Materials Project"}, {"formula": "InF2", "space_group": "C2/c", "share_of_atoms": 0.375, "formation_energy_eV_per_atom": -2.498, "structure_is_from": "Alexandria"}, {"formula": "In", "share_of_atoms": 0.125}], "energy_above_that_mixture_meV_per_atom": 55}, "structure": {"cell": {"a": 14.3, "b": 5.981, "c": 8.263, "beta": 124.32}, "sites": [["Sc", "4a", 0, 0, 0], ["In", "8f", 0.1914, 0.4986, 0.3573], ["F", "4e", 0, 0.0135, 0.25], ["F", "8f", 0.0907, 0.2813, 0.0781], ["F", "8f", 0.1464, 0.1755, 0.6461]], "relaxed_in": "r²SCAN", "before_relaxation": {"source": "a calculated one from the Alexandria database", "space_group": "C2/c", "cell": {"a": 14.48, "b": 6.129, "c": 8.186, "beta": 123.17}, "sites": [["Sc", "4a", 0, 0, 0], ["In", "8f", 0.1794, 0.4914, 0.3413], ["F", "4e", 0, 0.0624, 0.25], ["F", "8f", 0.0807, 0.2837, 0.0386], ["F", "8f", 0.1479, 0.1577, 0.6639]]}}, "notes_on_the_results": {"notes": ["DFT reaches this structure both by itself and after a learned potential has taken the relaxation's first steps. Its relaxation looked for no distortion of lower symmetry, except any that an order of spins or orbitals brings. A separate calculation of its harmonic phonons, in the same method, gave an imaginary mode. That may mean that the crystal would distort at 0 K. These values are for the structure as given.", "Through its 6 F, Sc shares corners with 2 Sc (Sc–F–Sc 176°) and 6 In. Through its 3 F, In shares corners with 3 Sc and 2 In (In–F–In 117°).", "No moments survive from a start with parallel spins.", "The band gap is indirect, from Γ to a point near k = (1, 0.24, 0). The least direct gap lies at a point near k = (1, 0.2, 0). Here k is in the reciprocal axes of the conventional cell."]}, "run_times": {"relaxation_and_ground_state": ["The learned potential PET-MAD, first guess at the structure, which DFT may not use (16 atoms): 12 s on 4 vCPUs (Intel Xeon).", "r²SCAN single point, 2 runs (16 atoms, 36 k-points, spin-polarised): 17 to 18 s each on 4 vCPUs (AMD EPYC).", "r²SCAN relaxation, 2 runs (16 atoms): 10 s (160 k-points, 2 steps) and 15 s (36 k-points, 9 steps) on 16 vCPUs (AMD EPYC).", "r²SCAN relaxation, 2 runs (16 atoms, 24 k-points, 6 steps): 16 to 21 s each on 4 vCPUs (AMD EPYC).", "r²SCAN single point with band energies (16 atoms, 36 k-points, bands at 78 k-points): 8 s on 16 vCPUs (AMD EPYC).", "r²SCAN single point with band energies (16 atoms, 36 k-points, bands at 28 k-points): 11 s on 4 vCPUs (AMD EPYC).", "Together these used 15 vCPU-minutes."]}}